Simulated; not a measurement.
{"formula": "LaPdPt2", "space_group": "R-3m", "property": "Bader charges", "method": {"name": "r²SCAN, with Bader's analysis of the density", "program": "our DFT code", "known_error": "In our tests on over 100 crystals, our DFT code's and VASP's mean charges of an element differed by 0.01 e in the median, and by about 0.3 e at most, in perchlorates, where our DFT code's match a calculation with all the electrons."}, "notes": ["Sites are numbered by element in the order of the structure's list, and are given only where an element's atoms differ by 0.05 e or more.", "A Bader charge is not an oxidation state: in a salt it's usually smaller, and in an alloy it also counts how the atoms share the space.", "Our own script averages the atoms' charges, and gives any maximum of the density on a bond between two like atoms of a non-metal or metalloid to those atoms.", "Electrons between the atoms, as in an electride, count as an atom's unless the density has a maximum there.", "The values leave out spin–orbit coupling."], "structure": {"cell": {"a": 5.434, "c": 27.156}, "sites": [["La", "3a", 0, 0, 0], ["La", "6c", 0, 0, 0.1384], ["Pd", "3b", 0, 0, 0.5], ["Pd", "6c", 0, 0, 0.333], ["Pt", "18h", 0.1656, 0.8344, 0.2494]], "relaxed_in": "r²SCAN", "starting_structure": "a calculated one from the Alexandria database"}, "values": {"mean_charges_e": {"La": 1.62, "Pd": -0.29, "Pt": -0.66}, "charges_of_unlike_sites_e": {"La1": 1.71, "La2": 1.57, "Pd1": -0.39, "Pd2": -0.24}, "mean_basin_volumes_Å3": {"La": 20.1, "Pd": 17.2, "Pt": 19.9}}, "ground_state": {"method": "r²SCAN", "program": "our DFT code", "energy_above_hull_meV_per_atom": 3, "magnetic_order": "none"}, "run_times": {"this_property": ["Our DFT code, r²SCAN single point with Bader charges (12 atoms, 500 k-points): 44 s on 4 vCPUs (AMD EPYC)."]}}